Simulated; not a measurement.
{"formula": "UCoH6", "space_group": "R-3m", "property": "electric field gradients and quadrupole couplings", "method": {"name": "r²SCAN", "program": "dft", "known_error": "In our tests on 74 crystals, none a known magnet or with a U, 83 quadrupole couplings lay typically 10% from the measured ones, but small ones can be far off, and in four salts with nearly degenerate d orbitals Fe's Mössbauer splittings were mostly 1.6 to 3 times too large."}, "notes": ["The gradients are for atoms at rest. Vzz is the tensor's principal value of largest size. A coupling is the size of eQVzz/h, for the isotope's tabulated quadrupole moment Q (Stone, IAEA, INDC(NDS)-0833, 2021).", "Spin–orbit coupling is left out, which can move the gradients at and beside U. In our tests it moved some heavy elements' by next to nothing, and Bi's in Bi₂Se₃ by over half.", "The gradients are those of the magnetic state, whose order, uneven filling of the orbitals or slight distortion can give a site a gradient or an asymmetry that the structure's symmetry forbids. Where it makes a site's atoms differ, the largest is given. An NQR line leaves out the hyperfine field of that order, which would split it.", "Our tests had no ²H.", "The remaining notes are on the crystal's structure and ground state.", "A partly filled 5f shell has several states in r²SCAN, and a calculation can end in one that is up to 0.1 eV per atom above the lowest, with another gap and another ranking of the magnetic orders. In our tests, r²SCAN's volumes for metals with moments on uranium ran from 4% too small to 7% too large.", "DFT can miss strong correlation in the 5f bands of uranium, so the real states at the Fermi level may be quite different.", "r²SCAN can give a metal moments that are too large, or that the real one lacks, and can choose the wrong order."], "caution": "Some of these results are doubtful; see the notes after them.", "values": {"sites": {"U": {"Vzz_1e21_V_per_m2": null}, "Co": {"Vzz_1e21_V_per_m2": -1.59, "asymmetry": 0.03, "Vzz_axis": "at 41° to the line to its nearest atom, an H", "isotope": "59Co", "quadrupole_coupling_size_MHz": 16.1, "highest_NQR_line_MHz": 3.46}, "H": {"Vzz_1e21_V_per_m2": 0.94, "asymmetry": 0.49, "isotope": "2H", "quadrupole_coupling_size_MHz": 0.065, "highest_NQR_line_MHz": 0.057}}}, "structure": {"cell": {"a": 4.376, "c": 11.218}, "sites": [["U", "3a", 0, 0, 0], ["Co", "3b", 0, 0, 0.5], ["H", "18h", 0.1653, 0.8347, 0.2415]], "relaxed_in": "r²SCAN", "starting_structure": "a calculated one from the Alexandria database"}, "ground_state": {"method": "r²SCAN", "program": "dft", "energy_above_hull_meV_per_atom": 0, "magnetic_order": "antiferromagnetic"}, "notes_on_the_results": {"notes": ["In 10²¹ V/m², Vzz comes out as +19.7 (asymmetry 0.06) at U. That isn't given as a value, since the f shell may be partly filled, and this calculation can't be relied on for which of its orbitals are filled.", "By Löwdin's projections, Co's d orbitals hold 7.88 electrons, and dxy + dx²−y² − (dxz + dyz)/2 − dz² is −0.03, with z along the axis of Vzz. These counts move charge from anions to cations, so they compare only between sites with like neighbours, and to about 0.03 electron. A positive imbalance makes Vzz more positive, but uneven p orbitals, which aren't counted, often outweigh it.", "At H, a coarser mesh of k-points may change the gradient by up to a quarter, or by 0.04 × 10²¹ V/m² where it is small.", "The remaining notes are on the crystal's structure and ground state.", "The ground state's moments on uranium are the spins alone, without the orbital moments that spin–orbit coupling brings. The real moments on uranium, and their order, may be quite different, and in many such metals they vanish.", "In its magnetic order, a distortion shifts atoms by up to 0.02 Å, which is averaged out in the structure that is given.", "The ground state's bands, in r²SCAN, touch or overlap only slightly, and that functional can close a real gap.", "Spin–orbit coupling takes the ground state's density of states at the Fermi level from 0.19 to 0.24 per eV per atom."]}, "run_times": {"this_property": ["r²SCAN single point with electric field gradients, 2 runs (16 atoms, spin-polarised): 43 s (756 k-points) and 83 s (1,540 k-points) on 16 vCPUs (Intel Xeon).", "r²SCAN single point (16 atoms, 864 k-points, spin-polarised): 69 s on 16 vCPUs (Intel Xeon).", "Together these used 52 vCPU-minutes."]}}